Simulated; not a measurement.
{"material": "Hf₅Si₃ on 6H-SiC(000-1)", "family": "contacts to silicon carbide", "design": {"semiconductor": "6H-SiC", "face": "(000-1)", "contact": "Hf5Si3"}, "name": "Hf₅Si₃ on 6H-SiC(000-1)", "semiconductor": "6H-SiC", "semiconductor_face": "(000-1)", "contact": "Hf5Si3", "contact_structure": "Mn₅Si₃ type", "contact_space_group": "P6_3/mcm", "spin": "none, so any magnetic order is left out", "terminating_element": null, "segregated_element": null, "method": "Periodic cells of alternating semiconductor and contact, each with two interfaces and its own orientation of the contact, which takes the strain. The learned potential PET-MAD chose each cell's endings and arrangement. Our DFT code then relaxed all but the semiconductor's middle in r²SCAN (PAW, 480 eV). A barrier joins r²SCAN's Fermi level to the bulk's HSE06 band edges through the electrostatic potential in that middle, with spin–orbit coupling in the valence edge. It is the named face's, and the interface energy is the mean of that face's and the opposite one's. The interface energy is against the bulk semiconductor and the strained contact, whose strain energy is the learned potential's, at the chemical potentials given, and against the pure element for any added atoms. A relaxation has settled once its forces are under 0.12 eV/Å and the next step promises under 0.03 eV, or once they are under 0.35 eV/Å and two steps have gained under 0.03 eV.", "check_against_measurements": {"summary": "This method failed its comparison with measurements on such contacts. Against 8 published barriers of cleanly laid or reacted contacts on bare 6H-SiC, it was 0.39 eV off (root mean square), and 0.18 eV too high on average. Seven more, on oxygen-covered 3C-SiC, were 0.71 eV too low. Over all 15, the difference between two contacts was 0.51 eV off, which is worse than the 0.41 eV of predicting none, and had the right sign in only 12 of 23 pairs that differ by 0.2 eV or more. Most compounds, and interface energies, are unchecked. The calculated gaps are 0.11 to 0.14 eV under the measured ones in Hara's thesis (Kyoto University). So these values are this method's, and aren't known to be a real contact's.", "properties": {}}, "notes": ["with one cell, the barrier is that of the arrangement found, and another search could give a different one", "on this polar face the barrier is rough, as the potential's slope in the semiconductor's middle is followed in a straight line to the face", "every interface is clean and at 0 K; the search lets the outer 3 to 4 Å of each crystal mix, which for a reactive metal can take up most or all of the contact, as that may be only 11 Å thick", "the search is short and can miss the lowest arrangement, and the barriers have no image lowering or band bending", "the k-mesh is shifted to leave out the zone's centre, so states at a band's very edge aren't sampled; a negative barrier means that the Fermi level lies in the band, and its size is rough", "VASP supplied the band edges' small steps from the k-mesh to the true extrema, and the spin–orbit shift", "the search could add or remove outer atoms, so the element that meets the contact needn't be the one that usually ends this face"], "electron_barrier_eV": 0.61, "hole_barrier_eV": 2.3, "hse06_band_gap_eV": 2.91, "interface_energy_J_per_m2": 1.71, "values_are": "means over the cells", "cells_without_a_result": 0, "barrier_standard_error_eV": 0.27, "barrier_standard_error_is": "from the 0.27 eV by which such a contact's cells usually scatter", "chemical_potentials_against_the_elements_eV": {"Si": -0.36, "C": -0.36, "Hf": -1.04}, "cells": [{"contact_face": "(0001)", "contact_strains_percent": [3.6, 3.6], "area_angstrom2": 57.4, "formula": "C63Hf28Si81", "electron_barrier_eV": 0.61, "hole_barrier_eV": 2.3, "interface_energy_J_per_m2": 1.71, "rough_electron_barrier_at_the_opposite_face_eV": 0.7, "k_mesh": [4, 4, 1], "largest_force_eV_per_angstrom": 0.098, "relaxation_settled": true, "thickest_mixed_layer_angstrom": 0.0, "contact_atoms": 46, "contact_atoms_over_3.6_angstrom_from_the_semiconductors": 31, "structure_from_the_learned_potential": {"lattice_angstrom": [[6.153, 5.329, 0.0], [-7.692, 2.664, 0.0], [-0.005, 1.764, 37.871]], "species": ["Hf", "Hf", "Hf", "Si", "Si", "Si", "Hf", "Hf", "Si", "Si", "Si", "Hf", "Hf", "Hf", "Si", "Si", "Si", "Si", "Si", "Si", "Si", "C", "C", "C", "C", "C", "C", "C", "Si", "Si", "Si", "Si", "Si", "Si", "Si", "C", "C", "C", "C", "C", "C", "C", "Si", "Si", "Si", "Si", "Si", "Si", "Si", "C", "C", "C", "C", "C", "C", "C", "Si", "Si", "Si", "Si", "Si", "Si", "Si", "C", "C", "C", "C", "C", "C", "C", "Si", "Si", "Si", "Si", "Si", "Si", "Si", "C", "C", "C", "C", "C", "C", "C", "Si", "Si", "Si", "Si", "Si", "Si", "Si", "C", "C", "C", "C", "C", "C", "C", "Si", "Si", "Si", "Si", "Si", "Si", "Si", "C", "C", "C", "C", "C", "C", "C", "Si", "Si", "Si", "Si", "Si", "Si", "Si", "C", "C", "C", "C", "C", "C", "C", "Si", "Si", "Si", "Si", "Si", "Si", "Si", "C", "C", "C", "C", "C", "C", "C", "Hf", "Hf", "Hf", "Si", "Si", "Si", "Hf", "Hf", "Si", "Si", "Si", "Hf", "Hf", "Hf", "Hf", "Hf", "Si", "Si", "Hf", "Hf", "Hf", "Si", "Hf", "Hf", "Si", "Hf", "Si", "Si", "Hf", "Hf", "Hf", "Hf"], "cartesian_positions_angstrom": [[-3.478, 5.098, -15.124], [-1.121, 2.437, -15.122], [0.006, 5.813, -15.122], [-3.94, 2.34, -15.07], [5.541, 4.921, -15.069], [1.497, 3.419, -15.067], [-6.147, 3.56, -13.652], [3.081, 5.336, -13.26], [-0.872, 1.338, -12.615], [3.139, 2.765, -12.617], [0.826, 6.574, -12.61], [0.304, 3.768, -12.552], [-1.864, 6.379, -12.552], [-3.042, 3.193, -12.554], [-1.538, 4.443, -10.472], [-0.02, 1.749, -10.37], [-4.628, 4.472, -10.37], [0.034, 7.105, -10.366], [-3.078, 1.673, -10.374], [4.527, 4.493, -10.372], [1.626, 4.494, -10.368], [-3.074, 3.525, -9.864], [-1.563, 6.232, -9.863], [0.024, 3.569, -9.862], [-6.153, 3.555, -9.778], [-1.536, 0.891, -9.671], [3.078, 3.552, -9.671], [1.536, 6.22, -9.668], [-1.551, 6.224, -7.913], [0.01, 3.564, -7.913], [-3.074, 3.54, -7.914], [-6.153, 3.556, -7.869], [-1.535, 0.889, -7.819], [3.076, 3.552, -7.819], [1.539, 6.221, -7.817], [-1.531, 2.681, -7.273], [-3.067, 5.316, -7.272], [-0.017, 5.33, -7.272], [1.524, 2.666, -7.251], [-1.529, 7.983, -7.251], [-4.609, 2.68, -7.25], [3.078, 5.33, -7.21], [-4.61, 2.673, -5.347], [-3.069, 5.323, -5.358], [-1.534, 2.674, -5.359], [-0.008, 5.328, -5.358], [0.005, -0.006, -5.348], [1.531, 2.665, -5.348], [3.078, 5.33, -5.329], [-6.153, 3.553, -4.723], [3.079, 3.546, -4.725], [-3.072, 3.553, -4.723], [-1.539, 6.214, -4.723], [-1.532, 0.894, -4.725], [-0.001, 3.556, -4.723], [1.532, 6.22, -4.725], [-6.153, 3.553, -2.831], [3.077, 3.553, -2.831], [-3.077, 3.553, -2.831], [-1.538, 6.217, -2.831], [-1.538, 0.888, -2.831], [0.0, 3.553, -2.831], [1.538, 6.217, -2.831], [0.0, 1.776, -2.204], [1.538, 4.441, -2.204], [-4.615, 4.441, -2.204], [4.615, 4.441, -2.204], [-3.077, 1.776, -2.204], [-1.538, 4.441, -2.204], [0.0, 7.105, -2.204], [0.0, 1.776, -0.317], [1.538, 4.441, -0.317], [-4.615, 4.441, -0.317], [4.615, 4.441, -0.317], [-3.077, 1.776, -0.317], [-1.538, 4.441, -0.317], [0.0, 7.105, -0.317], [-4.615, 2.664, 0.307], [-3.077, 5.329, 0.307], [-1.538, 2.664, 0.307], [0.0, 5.329, 0.307], [0.0, 0.0, 0.307], [1.538, 2.664, 0.307], [3.077, 5.329, 0.307], [-4.615, 2.664, 2.2], [-3.077, 5.329, 2.2], [-1.538, 2.664, 2.2], [0.0, 5.329, 2.2], [0.0, 0.0, 2.2], [1.538, 2.664, 2.2], [3.077, 5.329, 2.2], [0.0, 1.776, 2.831], [1.538, 4.441, 2.831], [-4.615, 4.441, 2.831], [4.615, 4.441, 2.831], [-3.077, 1.776, 2.831], [-1.538, 4.441, 2.831], [0.0, 7.105, 2.831], [0.0, 1.772, 4.717], [1.536, 4.439, 4.717], [-4.614, 4.44, 4.717], [4.614, 4.441, 4.712], [-3.077, 1.774, 4.718], [-1.54, 4.437, 4.712], [0.002, 7.103, 4.712], [-6.15, 3.547, 5.348], [3.078, 3.555, 5.348], [-3.077, 3.55, 5.353], [-1.538, 6.215, 5.334], [-1.539, 0.886, 5.354], [-0.005, 3.549, 5.348], [1.539, 6.216, 5.353], [-1.539, 6.214, 7.204], [-6.147, 3.543, 7.228], [3.078, 3.559, 7.228], [-0.009, 3.546, 7.228], [-3.074, 3.547, 7.235], [-1.543, 0.883, 7.236], [1.538, 6.218, 7.236], [1.538, 2.661, 7.827], [-3.068, 5.335, 7.846], [-0.014, 5.329, 7.846], [-1.535, 7.977, 7.847], [-1.545, 2.654, 7.884], [3.073, 5.334, 7.884], [-4.606, 2.659, 7.884], [1.538, 2.661, 9.695], [-3.073, 5.34, 9.727], [-1.527, 7.98, 9.727], [-0.013, 5.321, 9.728], [-1.526, 2.616, 9.782], [3.032, 5.337, 9.782], [-4.581, 2.695, 9.782], [0.025, 3.538, 10.368], [-6.157, 3.576, 10.368], [3.055, 3.533, 10.368], [-1.511, 0.825, 10.426], [-3.038, 3.604, 10.427], [1.474, 6.219, 10.426], [-1.538, 6.213, 10.502], [-6.175, 2.148, 12.172], [-1.202, 4.268, 12.173], [4.302, 4.232, 12.174], [-0.784, 1.356, 12.252], [1.574, 5.322, 12.258], [-3.864, 3.968, 12.26], [1.537, 2.659, 12.475], [-3.075, 1.775, 13.442], [-5.29, 2.988, 14.728], [-0.918, 3.084, 14.731], [3.135, 4.58, 14.732], [-3.054, 4.866, 14.751], [0.39, 5.578, 14.753], [-0.41, 0.213, 14.75], [1.54, 2.663, 15.886], [-3.077, 1.773, 16.108], [-0.578, 1.337, 17.403], [-3.945, 4.153, 17.405], [4.187, 4.233, 17.411], [-6.113, 2.25, 17.41], [-1.147, 4.171, 17.412], [1.452, 5.161, 17.406], [-3.075, 1.774, 18.77], [1.539, 2.662, 18.721], [3.158, 4.594, 20.104], [-3.111, 4.854, 20.099], [-5.285, 2.959, 20.105], [-0.942, 3.094, 20.105], [0.428, 5.531, 20.104], [-0.389, 0.266, 20.104], [1.539, 2.663, 21.444], [-3.075, 1.771, 21.55]]}, "structure_relaxed_in_r2scan": {"lattice_angstrom": [[6.153, 5.329, 0.0], [-7.692, 2.664, 0.0], [-0.038, 1.751, 37.968]], "species": ["Hf", "Hf", "Hf", "Si", "Si", "Si", "Hf", "Hf", "Si", "Si", "Si", "Hf", "Hf", "Hf", "Si", "Si", "Si", "Si", "Si", "Si", "Si", "C", "C", "C", "C", "C", "C", "C", "Si", "Si", "Si", "Si", "Si", "Si", "Si", "C", "C", "C", "C", "C", "C", "C", "Si", "Si", "Si", "Si", "Si", "Si", "Si", "C", "C", "C", "C", "C", "C", "C", "Si", "Si", "Si", "Si", "Si", "Si", "Si", "C", "C", "C", "C", "C", "C", "C", "Si", "Si", "Si", "Si", "Si", "Si", "Si", "C", "C", "C", "C", "C", "C", "C", "Si", "Si", "Si", "Si", "Si", "Si", "Si", "C", "C", "C", "C", "C", "C", "C", "Si", "Si", "Si", "Si", "Si", "Si", "Si", "C", "C", "C", "C", "C", "C", "C", "Si", "Si", "Si", "Si", "Si", "Si", "Si", "C", "C", "C", "C", "C", "C", "C", "Si", "Si", "Si", "Si", "Si", "Si", "Si", "C", "C", "C", "C", "C", "C", "C", "Hf", "Hf", "Hf", "Si", "Si", "Si", "Hf", "Hf", "Si", "Si", "Si", "Hf", "Hf", "Hf", "Hf", "Hf", "Si", "Si", "Hf", "Hf", "Hf", "Si", "Hf", "Hf", "Si", "Hf", "Si", "Si", "Hf", "Hf", "Hf", "Hf"], "cartesian_positions_angstrom": [[-3.469, 5.093, -15.145], [-1.089, 2.466, -15.148], [0.025, 5.835, -15.167], [-3.916, 2.334, -15.113], [5.543, 4.938, -15.108], [1.526, 3.438, -15.121], [-6.129, 3.57, -13.74], [3.096, 5.346, -13.354], [-0.845, 1.324, -12.65], [3.136, 2.766, -12.644], [0.821, 6.588, -12.644], [0.312, 3.803, -12.592], [-1.892, 6.367, -12.562], [-3.025, 3.168, -12.564], [-1.534, 4.438, -10.48], [-0.05, 1.735, -10.393], [-4.628, 4.502, -10.395], [0.06, 7.085, -10.394], [-3.068, 1.675, -10.38], [4.521, 4.484, -10.382], [1.609, 4.49, -10.374], [-3.087, 3.534, -9.846], [-1.551, 6.234, -9.848], [0.015, 3.548, -9.832], [-6.154, 3.552, -9.808], [-1.546, 0.878, -9.662], [3.069, 3.562, -9.664], [1.548, 6.213, -9.665], [-1.549, 6.221, -7.908], [0.006, 3.555, -7.901], [-3.078, 3.542, -7.908], [-6.155, 3.552, -7.888], [-1.542, 0.881, -7.821], [3.071, 3.556, -7.822], [1.543, 6.216, -7.822], [-1.537, 2.674, -7.259], [-3.07, 5.318, -7.262], [-0.014, 5.326, -7.261], [1.525, 2.658, -7.245], [-1.529, 7.983, -7.247], [-4.613, 2.676, -7.248], [3.075, 5.327, -7.196], [-4.614, 2.673, -5.351], [-3.071, 5.324, -5.357], [-1.539, 2.672, -5.356], [-0.008, 5.326, -5.357], [0.006, -0.007, -5.351], [1.529, 2.66, -5.35], [3.076, 5.328, -5.327], [-6.154, 3.552, -4.718], [3.076, 3.545, -4.72], [-3.075, 3.553, -4.719], [-1.54, 6.214, -4.719], [-1.533, 0.891, -4.72], [-0.002, 3.554, -4.719], [1.532, 6.22, -4.72], [-6.153, 3.553, -2.831], [3.077, 3.553, -2.831], [-3.077, 3.553, -2.831], [-1.538, 6.217, -2.831], [-1.538, 0.888, -2.831], [0.0, 3.553, -2.831], [1.538, 6.217, -2.831], [0.0, 1.776, -2.204], [1.538, 4.441, -2.204], [-4.615, 4.441, -2.204], [4.615, 4.441, -2.204], [-3.077, 1.776, -2.204], [-1.538, 4.441, -2.204], [0.0, 7.105, -2.204], [0.0, 1.776, -0.317], [1.538, 4.441, -0.317], [-4.615, 4.441, -0.317], [4.615, 4.441, -0.317], [-3.077, 1.776, -0.317], [-1.538, 4.441, -0.317], [0.0, 7.105, -0.317], [-4.615, 2.664, 0.307], [-3.077, 5.329, 0.307], [-1.538, 2.664, 0.307], [0.0, 5.329, 0.307], [0.0, 0.0, 0.307], [1.538, 2.664, 0.307], [3.077, 5.329, 0.307], [-4.615, 2.664, 2.2], [-3.077, 5.329, 2.2], [-1.538, 2.664, 2.2], [0.0, 5.329, 2.2], [0.0, 0.0, 2.2], [1.538, 2.664, 2.2], [3.077, 5.329, 2.2], [0.0, 1.776, 2.831], [1.538, 4.441, 2.831], [-4.615, 4.441, 2.831], [4.615, 4.441, 2.831], [-3.077, 1.776, 2.831], [-1.538, 4.441, 2.831], [0.0, 7.105, 2.831], [0.002, 1.775, 4.719], [1.538, 4.441, 4.719], [-4.613, 4.443, 4.719], [4.616, 4.443, 4.714], [-3.076, 1.776, 4.719], [-1.539, 4.44, 4.714], [0.003, 7.104, 4.714], [-6.148, 3.548, 5.345], [3.08, 3.558, 5.344], [-3.076, 3.552, 5.35], [-1.537, 6.217, 5.332], [-1.537, 0.889, 5.35], [-0.004, 3.551, 5.345], [1.54, 6.217, 5.35], [-1.536, 6.217, 7.208], [-6.146, 3.545, 7.23], [3.084, 3.561, 7.23], [-0.007, 3.553, 7.23], [-3.071, 3.552, 7.238], [-1.538, 0.886, 7.239], [1.54, 6.22, 7.239], [1.541, 2.665, 7.82], [-3.064, 5.338, 7.843], [-0.01, 5.333, 7.844], [-1.532, 7.98, 7.844], [-1.543, 2.659, 7.879], [3.078, 5.338, 7.878], [-4.604, 2.662, 7.878], [1.542, 2.665, 9.686], [-3.069, 5.342, 9.733], [-1.524, 7.987, 9.733], [-0.007, 5.324, 9.733], [-1.525, 2.629, 9.784], [3.048, 5.339, 9.782], [-4.585, 2.69, 9.783], [0.028, 3.547, 10.357], [-6.154, 3.578, 10.357], [3.064, 3.537, 10.356], [-1.5, 0.844, 10.422], [-3.05, 3.605, 10.424], [1.488, 6.212, 10.42], [-1.533, 6.219, 10.485], [-6.172, 2.181, 12.214], [-1.176, 4.263, 12.215], [4.272, 4.209, 12.219], [-0.814, 1.379, 12.277], [1.597, 5.341, 12.272], [-3.864, 3.945, 12.278], [1.53, 2.666, 12.431], [-3.08, 1.779, 13.506], [-5.309, 2.979, 14.769], [-0.919, 3.071, 14.768], [3.116, 4.563, 14.777], [-3.057, 4.861, 14.804], [0.4, 5.574, 14.803], [-0.426, 0.189, 14.792], [1.524, 2.645, 15.952], [-3.102, 1.769, 16.148], [-0.603, 1.343, 17.455], [-3.944, 4.147, 17.466], [4.175, 4.226, 17.469], [-6.125, 2.253, 17.453], [-1.155, 4.18, 17.453], [1.44, 5.166, 17.456], [-3.092, 1.768, 18.822], [1.535, 2.661, 18.768], [3.143, 4.587, 20.155], [-3.122, 4.847, 20.143], [-5.303, 2.966, 20.141], [-0.943, 3.091, 20.144], [0.416, 5.538, 20.135], [-0.396, 0.24, 20.138], [1.53, 2.661, 21.494], [-3.092, 1.772, 21.598]]}}], "notes_on_the_results": {"notes": ["the chemical potentials given are in the middle of the range that the two crystals allow; the search could add or remove atoms at those, as if from a reservoir, and the interface energy includes what that gained; had the two crystals been their only source, with pure elements left over, the same cells would give about 1.8 J/m², or less if those elements reacted in turn"]}, "run_times": ["structure search with the learned potential PET-MAD (172 atoms): 612 s on 16 vCPUs (Intel Xeon).", "r²SCAN relaxation in our DFT code (172 atoms): 127 s on 16 vCPUs (AMD EPYC).", "r²SCAN single point in our DFT code (172 atoms): 659 s on 16 vCPUs (AMD EPYC)."]}